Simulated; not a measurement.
{"formula": "SrAu4Cd2", "space_group": "I4/mmm", "property": "surface energy and work function", "of": {"face": "(1 1 0)", "terminations": ["half a plane of Au, with 2 Cd at 0.57 Å beneath it as cut", "half a plane of Au, with SrAu2 at 1.99 Å beneath it as cut"]}, "method": {"name": "r²SCAN on a slab", "program": "dft", "known_error": "In our r²SCAN tests, work functions were 0.2 eV too low on average and up to 0.7 (37 faces of 16 crystals), and five elements' mean surface energies within 21% of measurement; compounds' are untested."}, "notes": ["The surface stress is rough: in our test on one face of a metal, it went from 0.8 to 1.9 N/m with the mesh and the thickness.", "The cut leaves half of one plane on each side, and a face that ends in a whole plane can have very different values.", "The slab's two sides differ, so its energy and stress are their means, and any pair of numbers is in the order of the terminations.", "The slab is bare and stoichiometric. A learned potential (PET-OMat) chose its cut and starting positions, from which r²SCAN relaxed it, with its middle held. A reconstruction may have been missed, and no other thickness was tried.", "The values leave out spin–orbit coupling."], "values": {"mean_surface_energy_J_per_m2": 0.88, "work_function_eV": [4.34, 4.0], "mean_tensile_surface_stress_averaged_over_directions_N_per_m": 0.9, "outer_atoms_move_out_from_slab_middle_A": [{"Au": -0.12}, {"Au": -0.34}]}, "structure": {"cell": {"a": 7.252, "c": 5.608}, "sites": [["Sr", "2a", 0, 0, 0], ["Au", "8h", 0.3058, 0.3058, 0], ["Cd", "4d", 0, 0.5, 0.25]], "relaxed_in": "r²SCAN", "starting_structure": "a calculated one from the Materials Cloud three-dimensional crystals database, as copied in the data set Massive Atomic Diversity", "slab": {"atoms": 42, "thickness_A": 15.4, "surface_cell": {"a": 5.84, "b": 9.85, "gamma": 87.3}}}, "ground_state": {"method": "r²SCAN", "program": "dft", "energy_above_hull_meV_per_atom": 0, "magnetic_order": "none"}, "notes_on_the_results": {"notes": ["The cut breaks 20.9 Au–Cd (2.98 Å), 8.7 Sr–Au (3.14 to 3.44 Å) and 7.0 Au–Au (2.82 to 3.03 Å) bonds per nm², for the two new faces together.", "Another cut of this face gives 0.76 J/m², as the mean of its two sides."]}, "run_times": {"this_property": ["The learned potential PET-OMat, first guess at the structure, which DFT may not use (7 atoms): 8 s on 4 vCPUs (AMD EPYC).", "The learned potential PET-OMat, screening and relaxations of candidate slabs, 4 runs (at most 112 atoms): from 37 s (1 face) to 2.2 min (12 faces) on 16 vCPUs, summing to 4.3 min.", "r²SCAN relaxation in a fixed cell, 5 runs (cell with vacuum, 4 steps): from 37 s (21 atoms, 49 k-points) to 4.8 min (42 atoms, 28 k-points) on 16 vCPUs (Intel Xeon), summing to 10 min.", "r²SCAN single point, 6 runs: from 56 s (14 atoms, 720 k-points) to 3.6 min (42 atoms, 60 k-points, cell with vacuum) on 16 vCPUs, summing to 11 min.", "r²SCAN single point, 3 runs (7 atoms): from 42 s (1,500 k-points) to 1.8 min (1,440 k-points) on 4 vCPUs, summing to 4.1 min.", "r²SCAN single point (14 atoms, 780 k-points): 5 s on one H100 GPU.", "Together these used 7.2 vCPU-hours and 5 s of an H100.", "These runs were for 5 cuts of its faces together."]}}